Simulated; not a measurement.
{"formula": "HoAsO4", "space_group": "I4_1/amd", "property": "point defect", "of": {"defect": "interstitial O"}, "method": {"name": "r²SCAN supercell at one k-point, searched from several starting structures in PBEsol, corrected for its size, and set against HSE06's band edges", "program": "VASP 6.6.1, with our DFT code for the band edges and the permittivity, and pydefect 0.10.1 for the correction"}, "notes": ["Charges from +2 to −2 were calculated, in a supercell of 72 atoms whose images lie 9.9 Å apart. There, at one mean-value k-point, away from Γ, VASP relaxed 16 defect structures with PBEsol, and then, with r²SCAN, the best at each charge that the defect held. A relaxation stops, often at its first step in the second functional, once it is predicted to gain under 4 meV more in the first or 8 meV in the second, and that gain is counted. One that runs out of steps may have up to 50 meV left. The size correction (after Kumagai and Oba) uses a static permittivity of 8.8 to 10.1 by axis.", "Aligned by the mean electrostatic potential, HSE06's valence-band top lies 0.82 eV below r²SCAN's, and its conduction-band bottom 0.44 eV above r²SCAN's, whose gap is 4.81 eV with the supercell's settings. The 4f electrons of Ho are held in the core, so any band edge, level or trapping that they would bring is left out. Unless it is said below, a deep level stays put while those edges move, so its depth changes by that edge's shift.", "The remaining notes are on the crystal's structure and ground state.", "Ho is calculated as trivalent, with its 4f electrons held in the core, so their moment and levels are left out. Its PAW file is pslibrary's, regenerated with an added f projector that was set by agreement with VASP.", "The gap in r²SCAN is usually too narrow, but the 4f levels that are left out, above all Pr's and Tb's, can really lie inside a wide gap, and make the real one narrower still."], "caution": "Some of these results are doubtful; see the notes after them.", "values": {"host_band_gap_eV": 6.07, "stable_charges": [2, 1, 0, -1, -2], "transition_levels": [{"charges": "+2/+1", "above_valence_band_eV": 0.34, "below_conduction_band_eV": 5.74}, {"charges": "+1/0", "above_valence_band_eV": 1.39, "below_conduction_band_eV": 4.68}, {"charges": "0/-1", "above_valence_band_eV": 3.1, "below_conduction_band_eV": 2.97}, {"charges": "-1/-2", "above_valence_band_eV": 3.44, "below_conduction_band_eV": 2.63}], "formation_energy_with_fermi_level_at_valence_band_top_eV": {"+2": 1.55, "+1": 1.88, "0": 3.28, "-1": 6.38, "-2": 9.82}, "formation_energy_with_fermi_level_in_mid_gap_eV": 3.28, "growth_for_these_energies": {"favours_the_defect": "most", "chemical_potentials_from_elements_at_0_K_eV": {"O": -1.1}, "in_equilibrium_with": ["O₂ gas at 1000 K and 1 bar"]}, "opposite_growth": {"chemical_potentials_from_elements_at_0_K_eV": {"O": -2.42}, "in_equilibrium_with": ["elemental As", "solid Ho₂O₃ from the Materials Project"], "adds_to_formation_energy_eV": 1.32}, "unpaired_electrons": {"+2": 0, "+1": 1, "0": 0, "-1": 1, "-2": 0}, "capture_of_a_carrier": {"charge_before": -1, "captures": "hole", "zero_phonon_line_eV": 3.1, "relaxation_energy_eV": 2.07, "mean_phonon_energy_meV": 32, "huang_rhys_factor": 64.5, "classical_barrier_to_nonradiative_capture_eV": 0.13, "emission_peak_if_radiative_eV": 1.03, "emission_width_at_300_K_eV": 0.82}}, "structure": {"origin_choice": 2, "cell": {"a": 7.027, "c": 6.264}, "sites": [["Ho", "4a", 0, 0.75, 0.125], ["As", "4b", 0, 0.25, 0.375], ["O", "16h", 0, 0.068, 0.1995]], "relaxed_in": "r²SCAN", "starting_structure": "a calculated one from the Materials Project"}, "ground_state": {"method": "r²SCAN", "program": "our DFT code", "energy_above_hull_meV_per_atom": 0, "magnetic_order_without_4f_moments": "none"}, "notes_on_the_results": {"notes": ["At a charge of −2, it has 2 As at 1.88 to 1.95 Å and 1 Ho at 2.40 Å, and 2 O atoms have moved 0.6 to 0.8 Å away from it. At a charge of −1, with one unpaired electron and 87% of the atoms' spin on two O, it has 1 As at 1.77 Å, 1 O at 2.05 Å and 1 Ho at 2.34 Å, and one O atom has moved 0.9 Å away from it. At a charge of 0, it has 1 O at 1.55 Å, and one O atom has moved 0.8 Å away from it. At a charge of +1, with one unpaired electron and 79% of the atoms' spin on two O, it has 1 O at 1.38 Å. At a charge of +2, it has 2 O at 1.46 to 1.50 Å.", "From its element at 0 K, whatever else that would form, it costs 1.10 eV less.", "At a charge of −1 the defect can capture a hole from the valence-band top, which frees 3.10 eV. The atoms then move, by 4.5 amu^½ Å in mass-weighted distance, and give 2.07 eV to phonons, so the emission peaks at 1.03 eV. Of that relaxation, 0.35 eV is the correction for the cell's size, mostly for the ions' polarisation beyond it. The motion and its forces are only those within the cell. By the forces that set off that motion, the phonons' mean energy is 32 meV, and so the Huang–Rhys factor is 64. That makes the band 0.61 eV wide at half its height in the cold, and 0.82 eV at 300 K. The two states' parabolas cross 0.13 eV up, which is the classical barrier to capture without light. Any error in HSE06's gap passes into these energies. Stiff modes rule the phonons' mean energy, so the Huang–Rhys factor is a lower bound. The hole is taken from its band's edge, though by this method it first traps itself in this crystal, by 0.62 eV, which would lower the zero-phonon line by as much. In our tests in GaN, this method's emission peaks were 0.15 to 0.9 eV too low.", "O₂ is taken as no richer than at 1000 K and 1 bar, and all else is at 0 K. With the Fermi level less than 1.16 eV below the conduction-band bottom its energy is below zero, so it would form until it had pushed the Fermi level back.", "The level (+2/+1) lies inside r²SCAN's own valence band, and would leave the gap if it moved with that edge to HSE06's. By this method, the last hole at a charge of +2 is bound hardly more deeply, if at all, than one that traps itself in the perfect crystal, which gains 0.62 eV with its self-interaction avoided. So it may belong or pass to the host, and that charge may not be stable. Each charge's spin was chosen at a k-point that splits degenerate levels, and in PBEsol unless another came close there, so a higher one may be the true one. Only its likeliest places were calculated, so a lower one may have been missed. Only the nearest neighbours are listed, so longer bonds may be left out. HSE06 often makes so wide a gap too narrow, by a few tenths of an eV or, in the widest, by over 2 eV, so levels may lie further from one edge or both than is given, and one just inside the true gap may be missed. The edges' error also passes into the formation energies of charged states, and of those with a shallow or localised carrier.", "The remaining notes are on the crystal's structure and ground state.", "Only estimates put some other structures of this formula higher, so one may still be lower. They rest partly on a stored DFT result in our DFT code's r²SCAN+rVV10, shifted by a fit to the scale of our DFT code's r²SCAN, and partly on a structure that a learned potential relaxed, and DFT didn't."], "on_the_method": {"known_error": "This sort of defect wasn't checked systematically, but donors' levels deeper than 0.1 eV were 0.4 eV from measured ones on average, and anion vacancies' 0.6 eV; formation energies were 0.5 eV off for Schottky and Frenkel pairs, nearly all in halides, and a like calculation of neutral oxygen vacancies was 0.8 eV off."}}, "run_times": {"this_property": ["Our DFT code, r²SCAN single point (12 atoms, 4×4×4 k-mesh): 6 s on 4 vCPUs (AMD EPYC).", "Our DFT code, HSE06 single point with band energies (12 atoms, 32 k-points, bands at 2 k-points): 26 s on 16 vCPUs (AMD EPYC).", "Our DFT code, r²SCAN single point with band energies (12 atoms, 5×5×5 k-mesh, bands at 4 k-points): 6 s on 4 vCPUs (AMD EPYC).", "Our DFT code, r²SCAN DFPT Γ-point phonons, permittivity and Born charges with their ground state (12 atoms, 4×4×4 k-mesh, 4×4×4 k-mesh for the field's response in a reduced basis, 8×8×8 k-mesh for the sum of the electric susceptibility): 3.0 min on 16 vCPUs (AMD EPYC).", "pydefect, finite-size charge corrections, 16 runs: 2 to 3 s each on 4 vCPUs (AMD EPYC), summing to 39 s.", "Its runs, timed or not, include those on the perfect crystal, and any on an element, but not those behind its hull of competing phases."]}}